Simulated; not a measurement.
{"formula": "CaAs2O6", "space_group": "P-31m", "property": "point defect", "of": {"defect": "interstitial O"}, "method": {"name": "r²SCAN supercell at one k-point, searched from several starting structures in PBEsol, relaxed in VASP, given its energies by single points in our DFT code, corrected for its size, and set against HSE06's band edges", "program": "VASP 6.6.1 for the supercells' structures, with our DFT code for their energies, our DFT code for the band edges and the permittivity, our DFT code for the search for higher spins, and pydefect 0.10.1 for the correction", "known_error": "This sort of defect wasn't checked systematically, but donors' levels deeper than 0.1 eV were 0.4 eV from measured ones on average, and anion vacancies' 0.6 eV; formation energies were 0.5 eV off for Schottky and Frenkel pairs, nearly all in halides, and a like calculation of neutral oxygen vacancies was 0.8 eV off. All those tests but the oxygen vacancies' had VASP's energies for the supercells, and not our DFT code's. For those energies the cells weren't relaxed again in our DFT code, which would usually change the energies only slightly. A capture's relaxation and emission peak are more sensitive to that."}, "notes": ["Charges from +4 to −2 were calculated, in a supercell of 72 atoms whose images lie 9.7 Å apart. There, at one mean-value k-point, away from Γ, VASP relaxed 23 defect structures with PBEsol, and then, with r²SCAN, the best at each charge that the defect held. A relaxation stops, often at its first step in the second functional, once it is predicted to gain under 4 meV more in the first or 8 meV in the second, and that gain is counted. One that runs out of steps may have up to 50 meV left. The size correction (after Kumagai and Oba) uses a static permittivity of 7.0 to 11.1 by axis.", "The remaining notes are on the crystal's structure and ground state.", "The gap in r²SCAN is typically 20 to 30% too narrow, by our tests."], "caution": "Some of these results are doubtful; see the notes after them.", "values": {"host_band_gap_eV": 5.71, "stable_charges": [3, 1, 0, -2], "further_charges_may_be_stable": true, "transition_levels": [{"charges": "+3/+1", "above_valence_band_eV": 0.95, "below_conduction_band_eV": 4.76}, {"charges": "+1/0", "above_valence_band_eV": 1.79, "below_conduction_band_eV": 3.92}, {"charges": "0/-2", "above_valence_band_eV": 4.71, "below_conduction_band_eV": 1.0}], "formation_energy_with_fermi_level_at_valence_band_top_eV": {"+3": -0.4, "+2": 0.56, "+1": 1.5, "0": 3.29, "-1": 8.27, "-2": 12.7}, "formation_energy_with_fermi_level_in_mid_gap_eV": 3.29, "growth_for_these_energies": {"favours_the_defect": "most", "chemical_potentials_from_elements_at_0_K_eV": {"O": -1.1}, "in_equilibrium_with": ["O₂ gas at 1000 K and 1 bar"]}, "opposite_growth": {"chemical_potentials_from_elements_at_0_K_eV": {"O": -1.73}, "in_equilibrium_with": ["solid Ca₂As₂O₇ (structure by analogy)", "solid As₂O₃ from the Materials Project"], "adds_to_formation_energy_eV": 0.63}, "unpaired_electrons": {"+3": 1, "+1": 1, "0": 0, "-2": 0}, "capture_of_a_carrier": {"charge_before": 1, "captures": "electron", "zero_phonon_line_eV": 3.92, "relaxation_energy_eV": 1.48, "mean_phonon_energy_meV": 66, "huang_rhys_factor": 22.5, "classical_barrier_to_nonradiative_capture_eV": 1.0, "emission_peak_if_radiative_eV": 2.44, "emission_width_at_300_K_eV": 0.8}}, "structure": {"cell": {"a": 4.841, "c": 5.098}, "sites": [["Ca", "1a", 0, 0, 0], ["As", "2d", "1/3", "2/3", 0.5], ["O", "6k", 0.3769, 0, 0.2981]], "relaxed_in": "r²SCAN", "starting_structure": "a calculated one from the Materials Project"}, "ground_state": {"method": "r²SCAN", "program": "our DFT code", "energy_above_hull_meV_per_atom": 0, "magnetic_order": "none"}, "notes_on_the_results": {"notes": ["Aligned by the mean electrostatic potential, HSE06's valence-band top lies 0.85 eV below r²SCAN's, and its conduction-band bottom 0.41 eV above r²SCAN's, whose gap is 4.45 eV with the supercell's settings. Unless it is said below, a deep level stays put while those edges move, so its depth changes by that edge's shift.", "The formation energies and levels are from single points in our DFT code with r²SCAN, at the same k-point, on the structures that VASP relaxed: the perfect cell's and the defect's at charges of +4, +3, +2, +1, 0, −1 and −2. The elements' energies are our DFT code's too, as the chemical potentials are. The structures, the spins, the orbitals that decide which states count and the relaxation that follows a capture are VASP's. So are r²SCAN's own gap and band edges above, and the energy by which the perfect crystal traps a carrier, which therefore compares only roughly with the energies here.", "The level (+3/+1) takes more than one electron at once, but there the charge +2 lies 0.00 eV higher, so near that a negative U isn't shown. The level (0/−2) takes more than one electron at once (negative U), and there the charge −1 lies 0.27 eV higher.", "At a charge of −2, it has 2 As at 1.90 Å, 1 O at 2.21 Å and 2 Ca at 2.47 Å, and one O atom has moved 0.9 Å away from it. At a charge of 0, it has 1 O at 1.50 Å. At a charge of +1, with one unpaired electron and 59% of the atoms' spin on one O, it has 1 O at 1.34 Å. At a charge of +3, with one unpaired electron and 84% of the atoms' spin on two O, it has 2 O at 1.27 to 1.48 Å, and one O atom has moved 1.0 Å towards it.", "At a charge of +4 it or the atoms near it can rearrange, but the best such structure that was found seems to miss being stable by 0.24 eV (which isn't settled) where it comes nearest: it has 2 O at 1.31 to 1.34 Å.", "From its element at 0 K, whatever else that would form, it costs 1.10 eV less.", "Where a closed shell's last filled and first empty orbitals lay close in energy and were at least partly localised, our DFT code relaxed it in r²SCAN both without spin and as a triplet. For the charge of +4, where they lay 0.18 eV apart, the triplet puts a hole into the valence band, and so isn't counted as a state of the defect; its total energy is 0.12 eV lower than the closed shell's. With the true, wider gap the defect might hold such a triplet, so the spin at +4 is unsure in r²SCAN. No state with opposed spins and no net moment was sought.", "At a charge of +1 the defect can capture an electron from the conduction-band bottom, which frees 3.92 eV. The atoms then move, by 3.4 amu^½ Å in mass-weighted distance, and give 1.48 eV to phonons, so the emission peaks at 2.44 eV. Of that relaxation, 0.38 eV is the correction for the cell's size, mostly for the ions' polarisation beyond it. The motion and its forces are only those within the cell. By the forces that set off that motion, the phonons' mean energy is 66 meV, and so the Huang–Rhys factor is 23. That makes the band 0.74 eV wide at half its height in the cold, and 0.80 eV at 300 K. The two states' parabolas cross 1.0 eV up, which is the classical barrier to capture without light. Any error in HSE06's gap passes into these energies. Stiff modes rule the phonons' mean energy, so the Huang–Rhys factor is a lower bound. The electron is taken from its band's edge, though by this method it first traps itself in this crystal, by 0.44 eV, which would lower the zero-phonon line by as much. In our tests in GaN, this method's emission peaks were 0.15 to 0.9 eV too low.", "This method gives each carrier all of its band edge's move from r²SCAN to HSE06, or none of it, though a carrier may really take a part. Carriers that several atoms near the defect share are given none, which may leave the calculated state too low at a charge of +4, +3, +2 and +1. So the energy at a charge of +4 turns on that, and isn't settled.", "These numbers aren't settled, and are only for information. With the Fermi level at the valence-band top, the formation energy came out at −0.16 eV at a charge of +4.", "O₂ is taken as no richer than at 1000 K and 1 bar, and all else is at 0 K. With the Fermi level less than 0.13 eV above the valence-band top its energy is below zero, so it would form until it had pushed the Fermi level back.", "The size correction reaches 1.6 eV, so the energy at a charge of +3 is less sure. By this method, the last hole at a charge of +3 is bound hardly more deeply, if at all, than one that traps itself in the perfect crystal, which gains 0.88 eV with its self-interaction avoided. So it may belong or pass to the host, and that charge may not be stable. Each charge's spin was chosen in PBEsol, unless a triplet was run as above, and at a k-point that splits degenerate levels, so a higher one may be the true one. Only its likeliest places were calculated, so a lower one may have been missed. Only the nearest neighbours are listed, so longer bonds may be left out. HSE06 often makes so wide a gap too narrow, by a few tenths of an eV or, in the widest, by over 2 eV, so levels may lie further from one edge or both than is given, and one just inside the true gap may be missed. The edges' error also passes into the formation energies of charged states, and of those with a shallow or localised carrier."]}, "run_times": {"this_property": ["Our DFT code, r²SCAN single point, 9 runs: from 6 s (9 atoms, 5×5×5 k-mesh) to 83 s (73 atoms, 1 k-point, spin-polarised, charged cell) on 4 vCPUs, summing to 6.3 min.", "Our DFT code, HSE06 single point with band energies (9 atoms, 4×4×4 k-mesh, bands at 4 k-points): 21 s on 16 vCPUs (AMD EPYC).", "Our DFT code, r²SCAN single point with band energies (9 atoms, 6×6×6 k-mesh, bands at 4 k-points): 7 s on 4 vCPUs (AMD EPYC).", "Our DFT code, r²SCAN DFPT Γ-point phonons, permittivity and Born charges with their ground state (9 atoms, 5×5×5 k-mesh, further k-points of its own for the field's response): 11 s on 16 vCPUs (AMD EPYC).", "pydefect, finite-size charge corrections, 26 runs: 2 to 4 s each on 4 vCPUs, summing to 64 s.", "Our DFT code, r²SCAN relaxation of a supercell's atoms, to compare its spins, 2 runs (73 atoms, 1 k-point): 5.0 min (6 steps) and 6.6 min (spin-polarised, 14 steps) on 4 vCPUs.", "Its runs, timed or not, include those on the perfect crystal, and any on an element, but not those behind its hull of competing phases."]}}